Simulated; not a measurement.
{"material": "amorphous SiO₂/largely crystalline HfO₂ with an oxide layer of 75% In and 25% Ge", "family": "dipole layers between amorphous silica and largely crystalline hafnia", "design": {"dopant": "Ge", "codopant": "In", "share": 75}, "added_cations_1e14_per_cm2": {"Ge": 1.81, "In": 5.44}, "method": "Learned potentials made this structure. NEP89 quenched the two films, and PET-MAD relaxed them, and then, with every mass set to 25 u, melted the middle of the stack at 5000 K, held it at 3200 K for 4.5 ps, cooled it to 1400 K in 9 ps and then to 100 K, and relaxed it. r²SCAN at 500 eV (PAW, Γ point, dipole correction) then relaxed it for up to 12 steps, towards 0.12 eV/Å. Atoms tagged 0 stayed where the potentials put them, and those tagged 2 moved as one body. The undoped stacks' and crystalline oxides' values were calculated beforehand in the DFT code, with the same PAW files. A threshold shift is the vacuum step of a blank, which is the same stack with a layer of HfO₂, less this stack's.", "check_against_measurements": "This method missed its check: for six elements, differences between mean shifts were 0.32 V off, where 0.25 was allowed and predicting no change gives 0.44. That supports a large change's direction, and not its size. The other quantities are unchecked. No measured shift was compared for Ge. No measured shift was compared for In.", "limits": "There is no silicon channel, gate metal or fixed charge, and the layer was put at the interface by hand. The potentials have no explicit long-range electrostatics. PET-MAD's energies favour large dipoles more than r²SCAN's do, so it probably exaggerates differences between layers. The slab's free faces can set its gap. The melt's height is fixed by an assumed volume for each oxide, which the added thickness mostly repeats.", "note": "This is one small glass. Its step scatters from glass to glass by 0.6 to 1.2 V, depending on the layer, so only the mean of many is a prediction. A state's shares are as the DFT code divides it among the atoms, and another division would give other shares.", "zero_of_the_shifts": "The blank only adds HfO₂ to HfO₂, which should shift nothing, yet its vacuum step lies 0.26 ± 0.05 V from that of the stack with no layer, for an unknown cause. So the zero of these shifts is unsure by about that much, and those from the blank were mostly more negative than the measured ones. This layer's mean shift is negative from the blank and positive from the stack with no layer, so the calculation doesn't show which way it moves a threshold.", "threshold_shift_of_all_cells_V": {"mean": -0.143, "standard_error": 0.076, "cells": 127, "mean_from_the_stack_with_no_layer": 0.118}, "r2SCAN": {"vacuum_step_hafnia_less_silica_eV": -1.061, "slab_gap_eV": 2.467, "highest_filled_state_shares": {"O": 0.95, "Si": 0.0, "Hf": 0.05, "In": 0.0, "Ge": 0.0}, "lowest_empty_state_shares": {"O": 0.51, "Si": 0.03, "Hf": 0.05, "In": 0.4, "Ge": 0.01}, "threshold_shift_V": -0.614, "largest_force_left_eV_per_angstrom": 0.119, "dopants": {"Ge": {"effective_coordination_number": 4.87, "oxygen_bond_angstrom": 1.829, "share_of_its_oxygens_on_Si": 0.0, "share_of_its_oxygens_on_Hf": 0.9}, "In": {"effective_coordination_number": 4.67, "oxygen_bond_angstrom": 2.131, "share_of_its_oxygens_on_Si": 0.24, "share_of_its_oxygens_on_Hf": 0.72}}, "Si_O_Si_bridges": 43, "oxygens_on_one_Si": 10, "O_O_bonds": 0}, "structure_from_the_learned_potentials": {"cell_angstrom": [10.5, 10.5, 29.0], "elements": "O O O Si O O O Si Si Si O O O O Si O O O O O O O O O O Si Si O O O Si Si O Si O O Si O O O Si Si Si O Si O O Si O O O O O O O O Si O Si O O Si Si O Si O Si Si O Si O O O Hf O O Hf O O Hf O O O Hf O O Hf Hf Hf O O Hf Hf O O O Hf Hf O O O O O O O Hf O Hf Hf Hf O O O O O O O Hf O O Hf O O Hf O Hf O O O Hf Hf O Hf O O O O O O O O Hf Hf O O O O O In O Ge In In In Ge O O O In O O O O In O", "tags": "100111011010110110000010100110101110001000001010011100100010110000110111221221111112122221112211212222122111121212221111221121111111212112222121111111111111111111111", "positions_angstrom": [[8.458, 9.512, 11.704], [8.244, 7.063, 5.12], [1.873, 1.411, 6.939], [0.911, 3.497, 14.174], [0.852, 5.262, 11.453], [2.66, 6.321, 10.011], [1.326, 9.439, 7.208], [7.564, 6.174, 10.965], [9.701, 2.494, 9.601], [7.905, 9.722, 8.416], [5.849, 9.823, 12.141], [9.821, 8.393, 6.398], [6.678, 7.507, 11.335], [1.689, 3.118, 12.758], [4.308, 3.884, 6.329], [0.406, 10.354, 11.126], [5.111, 3.723, 10.536], [9.495, 9.501, 8.745], [7.973, 9.884, 5.205], [5.726, 4.216, 5.605], [7.394, 2.097, 5.472], [3.8, 10.243, 7.434], [3.326, 2.807, 16.058], [7.485, 3.846, 7.522], [7.553, 5.983, 9.351], [7.238, 3.66, 5.909], [0.405, 1.994, 6.689], [0.447, 2.693, 10.579], [5.477, 2.578, 12.886], [1.698, 5.361, 7.675], [2.298, 6.105, 14.154], [2.68, 9.256, 8.056], [2.675, 3.755, 10.222], [1.836, 9.625, 11.145], [8.871, 1.354, 10.449], [7.784, 0.582, 7.535], [1.443, 4.853, 6.145], [3.001, 4.612, 5.634], [5.868, 5.478, 15.975], [8.394, 4.509, 5.13], [8.338, 4.94, 8.38], [3.43, 1.327, 7.329], [1.965, 6.646, 8.614], [0.536, 7.417, 8.672], [6.945, 9.148, 11.229], [4.382, 4.26, 7.932], [9.074, 3.984, 9.469], [0.031, 8.687, 7.801], [7.431, 8.528, 7.377], [2.43, 9.632, 9.624], [2.816, 10.332, 12.188], [3.543, 6.768, 14.928], [0.649, 3.451, 6.052], [0.347, 5.81, 5.342], [6.909, 9.632, 9.667], [4.195, 2.248, 6.242], [9.213, 5.822, 5.657], [9.158, 5.789, 7.284], [5.653, 3.999, 12.08], [9.852, 1.128, 5.808], [2.906, 6.097, 12.631], [1.444, 3.712, 11.261], [8.248, 0.815, 5.981], [3.086, 7.684, 7.996], [8.273, 8.459, 5.962], [10.147, 2.132, 8.084], [1.938, 6.52, 11.425], [4.011, 3.439, 9.349], [3.798, 1.894, 8.801], [9.448, 0.307, 11.631], [1.473, 8.052, 11.546], [7.025, 4.826, 11.73], [9.246, 1.053, 21.604], [5.323, 9.89, 22.305], [1.974, 1.125, 17.654], [4.049, 2.747, 23.502], [5.522, 6.21, 21.992], [8.199, 9.563, 19.811], [9.612, 7.944, 21.224], [3.933, 4.146, 19.433], [10.299, 2.496, 19.669], [0.147, 10.21, 19.574], [5.447, 4.091, 18.055], [2.942, 7.773, 23.249], [5.188, 2.263, 19.621], [1.154, 4.423, 21.809], [5.416, 2.677, 21.962], [7.876, 1.01, 23.14], [0.485, 6.419, 21.792], [4.574, 7.624, 17.814], [4.584, 0.748, 14.897], [8.85, 0.812, 19.092], [2.702, 4.426, 23.112], [3.503, 9.728, 23.697], [9.064, 3.925, 21.367], [7.249, 7.002, 20.95], [0.084, 2.621, 22.069], [0.891, 9.658, 17.652], [6.122, 8.158, 22.794], [6.971, 5.998, 23.489], [3.909, 4.33, 21.466], [6.437, 4.396, 21.585], [7.742, 5.611, 18.739], [8.836, 9.531, 23.102], [1.248, 8.368, 22.339], [8.471, 7.619, 19.402], [8.131, 6.949, 14.553], [9.791, 0.615, 15.124], [9.11, 4.251, 19.352], [8.097, 7.632, 22.664], [5.197, 4.947, 13.407], [9.245, 2.68, 23.622], [9.985, 7.923, 17.972], [1.571, 2.756, 23.674], [1.673, 6.181, 23.553], [1.226, 0.764, 22.134], [0.603, 2.228, 15.13], [3.686, 7.979, 19.58], [2.52, 9.538, 19.009], [1.855, 7.741, 17.27], [10.334, 9.86, 21.54], [3.976, 7.8, 21.59], [4.878, 6.08, 19.762], [9.617, 6.136, 13.447], [6.26, 0.067, 23.88], [6.01, 6.148, 17.872], [4.823, 9.636, 20.124], [2.369, 10.042, 15.884], [6.294, 2.306, 16.285], [3.643, 0.702, 19.406], [6.14, 0.107, 16.16], [2.468, 4.833, 18.277], [8.008, 4.324, 22.987], [5.549, 8.707, 15.366], [6.54, 0.949, 21.575], [7.287, 7.828, 17.617], [10.416, 4.549, 17.777], [6.77, 2.762, 23.47], [9.401, 6.056, 23.0], [3.926, 0.951, 21.626], [4.127, 6.038, 23.511], [1.004, 6.298, 18.368], [2.802, 1.146, 23.273], [7.839, 2.742, 18.902], [10.059, 6.007, 19.89], [9.552, 0.849, 13.157], [7.925, 10.282, 15.373], [2.695, 2.531, 19.698], [5.826, 6.824, 14.412], [6.964, 0.65, 17.998], [6.294, 2.411, 18.124], [1.243, 2.959, 18.135], [3.563, 8.382, 16.163], [4.536, 0.673, 12.799], [3.229, 1.07, 16.23], [8.999, 6.447, 11.633], [9.788, 0.658, 17.311], [1.945, 4.642, 14.777], [5.039, 3.635, 15.194], [1.943, 6.885, 20.062], [9.996, 4.27, 13.869], [4.456, 0.502, 17.478], [0.849, 6.864, 14.064], [8.658, 8.278, 16.132], [10.42, 9.312, 15.629]]}, "structure_after_r2SCAN": {"cell_angstrom": [10.5, 10.5, 29.0], "elements": "O O O Si O O O Si Si Si O O O O Si O O O O O O O O O O Si Si O O O Si Si O Si O O Si O O O Si Si Si O Si O O Si O O O O O O O O Si O Si O O Si Si O Si O Si Si O Si O O O Hf O O Hf O O Hf O O O Hf O O Hf Hf Hf O O Hf Hf O O O Hf Hf O O O O O O O Hf O Hf Hf Hf O O O O O O O Hf O O Hf O O Hf O Hf O O O Hf Hf O Hf O O O O O O O O Hf Hf O O O O O In O Ge In In In Ge O O O In O O O O In O", "tags": "100111011010110110000010100110101110001000001010011100100010110000110111221221111112122221112211212222122111121212221111221121111111212112222121111111111111111111111", "positions_angstrom": [[8.481, 9.613, 11.785], [8.244, 7.063, 5.12], [1.873, 1.411, 6.939], [1.248, 3.479, 14.121], [1.065, 5.274, 11.563], [2.724, 6.283, 9.955], [1.326, 9.439, 7.208], [7.766, 6.105, 10.944], [9.752, 2.532, 9.597], [7.905, 9.722, 8.416], [5.797, 9.602, 12.089], [9.821, 8.393, 6.398], [6.896, 7.407, 11.529], [1.934, 3.038, 12.684], [4.308, 3.884, 6.329], [0.431, 10.28, 11.073], [5.256, 3.773, 10.409], [9.495, 9.501, 8.745], [7.973, 9.884, 5.205], [5.726, 4.216, 5.605], [7.394, 2.097, 5.472], [3.8, 10.243, 7.434], [3.72, 2.786, 15.954], [7.485, 3.846, 7.522], [7.57, 6.012, 9.334], [7.238, 3.66, 5.909], [0.405, 1.994, 6.689], [0.497, 2.781, 10.568], [5.84, 2.371, 12.513], [1.698, 5.361, 7.675], [2.7, 6.059, 14.039], [2.68, 9.256, 8.056], [2.784, 3.767, 10.208], [1.903, 9.644, 11.133], [8.935, 1.375, 10.412], [7.784, 0.582, 7.535], [1.443, 4.853, 6.145], [3.001, 4.612, 5.634], [6.416, 5.588, 15.648], [8.394, 4.509, 5.13], [8.338, 4.94, 8.38], [3.43, 1.327, 7.329], [1.965, 6.646, 8.614], [0.536, 7.417, 8.672], [7.036, 9.082, 11.277], [4.382, 4.26, 7.932], [9.107, 4.01, 9.455], [0.031, 8.687, 7.801], [7.431, 8.528, 7.377], [2.47, 9.649, 9.611], [2.858, 10.43, 12.137], [3.984, 6.67, 14.774], [0.649, 3.451, 6.052], [0.347, 5.81, 5.342], [6.975, 9.527, 9.705], [4.195, 2.248, 6.242], [9.213, 5.822, 5.657], [9.158, 5.789, 7.284], [5.894, 3.874, 11.941], [9.852, 1.128, 5.808], [3.258, 6.11, 12.492], [1.585, 3.699, 11.252], [8.248, 0.815, 5.981], [3.086, 7.684, 7.996], [8.273, 8.459, 5.962], [10.147, 2.132, 8.084], [2.163, 6.54, 11.415], [4.094, 3.432, 9.328], [3.798, 1.894, 8.801], [9.525, 0.36, 11.6], [1.649, 8.051, 11.547], [7.275, 4.72, 11.639], [9.738, 1.05, 21.252], [5.815, 9.886, 21.953], [2.412, 1.056, 17.424], [4.541, 2.744, 23.15], [6.014, 6.207, 21.64], [8.671, 9.558, 19.538], [10.11, 7.939, 20.877], [4.399, 4.158, 19.078], [10.784, 2.497, 19.301], [0.597, 10.202, 19.248], [5.879, 4.089, 17.62], [3.434, 7.769, 22.897], [5.656, 2.294, 19.281], [1.646, 4.42, 21.457], [5.908, 2.673, 21.61], [8.368, 1.007, 22.788], [0.977, 6.416, 21.44], [5.081, 7.677, 17.492], [4.942, 0.727, 14.675], [9.286, 0.812, 18.821], [3.194, 4.422, 22.76], [3.995, 9.724, 23.345], [9.549, 3.91, 21.012], [7.742, 6.982, 20.599], [0.576, 2.618, 21.717], [1.359, 9.627, 17.371], [6.614, 8.155, 22.442], [7.463, 5.994, 23.137], [4.401, 4.327, 21.114], [6.929, 4.392, 21.233], [8.238, 5.62, 18.376], [9.328, 9.528, 22.75], [1.74, 8.364, 21.987], [8.968, 7.62, 19.086], [8.56, 6.947, 14.26], [10.176, 0.605, 14.953], [9.594, 4.243, 18.996], [8.589, 7.628, 22.312], [5.436, 4.776, 13.277], [9.737, 2.676, 23.27], [10.469, 7.901, 17.64], [2.063, 2.752, 23.322], [2.165, 6.178, 23.201], [1.718, 0.761, 21.782], [1.01, 2.23, 15.106], [4.155, 7.983, 19.241], [2.958, 9.527, 18.775], [2.371, 7.748, 17.014], [10.826, 9.857, 21.188], [4.468, 7.797, 21.238], [5.369, 6.063, 19.405], [10.035, 6.068, 13.239], [6.752, 0.064, 23.528], [6.509, 6.205, 17.557], [5.296, 9.633, 19.784], [2.785, 10.014, 15.615], [6.717, 2.275, 15.971], [4.076, 0.695, 19.121], [6.552, 0.072, 15.883], [2.964, 4.858, 17.905], [8.5, 4.32, 22.635], [5.987, 8.697, 15.022], [7.032, 0.945, 21.223], [7.758, 7.879, 17.332], [10.898, 4.55, 17.421], [7.262, 2.759, 23.118], [9.893, 6.053, 22.648], [4.418, 0.947, 21.274], [4.619, 6.035, 23.159], [1.483, 6.281, 18.042], [3.294, 1.143, 22.921], [8.302, 2.757, 18.549], [10.536, 5.989, 19.551], [9.759, 1.036, 13.038], [8.341, 10.237, 15.138], [3.161, 2.559, 19.349], [6.252, 6.831, 14.002], [7.415, 0.635, 17.702], [6.757, 2.388, 17.802], [1.737, 2.956, 17.725], [4.04, 8.393, 15.849], [4.675, 0.671, 12.614], [3.652, 1.029, 16.003], [9.25, 6.383, 11.453], [10.204, 0.61, 17.044], [2.349, 4.591, 14.643], [5.407, 3.775, 15.229], [2.427, 6.843, 19.737], [10.325, 4.238, 13.845], [4.897, 0.446, 17.214], [1.237, 6.797, 13.976], [9.108, 8.261, 15.815], [10.864, 9.312, 15.299]]}, "run_times": ["melt and quench of 2 cells with the learned potential PET-MAD, 64 runs (165 atoms): 2,403 to 6,592 s each on 4 vCPUs (AMD EPYC, Intel Xeon).", "r²SCAN relaxation, 128 runs (165 atoms): 144 to 1,420 s each on 16 vCPUs (AMD EPYC, Intel Xeon).", "HSE06 single point, 4 runs (165 atoms): 436 to 690 s each on 16 vCPUs (AMD EPYC, Intel Xeon)."]}